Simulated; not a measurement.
{"subject": "Diffusion of F as an interstitial, at charge 0, along the Σ5 (310)[001] symmetric tilt boundary of Si (diamond)", "series": ["Interstitials diffusing along the Σ5 (310)[001] symmetric tilt boundary of Si (diamond), in which the moving element or its charge changes", "Diffusion of F as an interstitial, at charge 0, along grain boundaries of Si (diamond), in which the boundary changes"], "method": "Plane-wave PAW r²SCAN, at a cutoff of 570 eV, with no spin–orbit coupling, zero-point energy, tunnelling or entropy. The periodic cell has 144 sites and one defect, 10.2 Å from its images. Its size is fixed, as are the atoms at its second boundary, 15.6 Å away. The perfect crystal's cell has 216 sites, and meshes that are about as dense. A learned potential proposed the defect's forms and the hops between them, some of several atoms at once, within about 4.5 Å of the boundary. An optimiser of ours then relaxed on r²SCAN's forces the forms that might be lowest, and the forms and saddles of the lowest routes, aiming at 0.03 eV/Å, on 6 k-points and with a Gaussian smearing of 0.01 eV. Hops in which atoms pass from site to site in a ring round the cell were left out. Each relaxed hop was traced from end to end, in steps that move no atom by more than about 0.7 Å, so a short one may have no points but its ends and its top. No frequencies were calculated. Each energy is a single point on 6 k-points, with a search for lower electronic states, extrapolated from a smearing of 0.01 eV. In the hybrids that search is the program's lighter one. The other methods are such single points on r²SCAN's deciding structures, on 6 k-points, scaled to their own volume of Si: HSE06 (510 eV, lengths × 0.999), DD-PBE0 (510 eV, lengths × 1.0024) and PBEsol (510 eV, lengths × 0.9978). Lengths, charges and moments are r²SCAN's. DD-PBE0 is a dielectric-dependent hybrid, whose share of exact exchange, 0.085, is one over r²SCAN's electronic permittivity of the host. Levels are means over the k-points, counted from the perfect crystal's valence edge. One with little share near the defect is the host's. A route is a chain of hops that carries F on without end, at least partly along the named direction, and its migration barrier is its highest point over that defect's lowest form. Each migration barrier counts from the lowest state in its own cell, so where the boundary binds the mover it can have a higher one than the crystal and still carry more.", "known_errors": "In random cases with a gap, a second search, twice as hard and on another potential, changed the easiest direction's value by 0.14 eV on average (10% of the mean value), and by over 0.1 eV in 2 of 12, and the other direction's by 0.05 eV on average (3% of the mean value), and by over 0.1 eV in 1 of 10. In tests, mostly of metals' grain boundaries, a new search in a cell of about twice the area changed the easiest direction's value by 0.15 eV on average (8% of the mean value), and by over 0.1 eV in 7 of 12, and the other direction's by 0.13 eV on average (6% of the mean value), and by over 0.1 eV in 3 of 11. One ordered boundary or interface at 0 K isn't a real one, which is more disordered and has many routes.", "lab_check": "Too few measurements could be compared to pass or fail our migration barriers in semiconductors. The mean error of r²SCAN was 1.39 eV for 5 activation energies of guests in polycrystalline Si, two of them of one guest (51% of their size, with 4 of ours too low). A dopant's measured one includes the cost of forming the defect that carries it, which a migration barrier doesn't. Counted instead from the dopant on its site, as we did only afterwards, As's two values are 30 and 33% too low.", "clean_boundary": {"method": "r²SCAN", "crystal": "diamond", "sigma": 5, "disorientation_deg": 36.87, "energy_J_m2": 0.403, "excess_volume_A": 0.14, "work_of_separation_J_m2": 2.89, "roomiest_hole_radius_A": 2.53, "roomiest_hole_radius_in_the_bulk_A": 2.36, "repeat_in_coincidence_cells": 1, "found_by": "A search of 964 trials on interatomic potentials, ranked by the learned PET-MAD, varied the grains' slide, the boundary's number of atoms and its repeat, at the crystal's composition. r²SCAN relaxed the lowest candidates, and this is the lowest of those that ended soundly, or the simplest that ties with it."}, "gap_of_the_perfect_crystal_eV": {"r²SCAN": 0.77, "HSE06": 1.14, "DD-PBE0": 0.99, "PBEsol": 0.47}, "doubts": ["Some of these results are doubtful; see the notes after them."], "in_the_perfect_crystal": [{"defect": "F as an interstitial", "searched": {"PET-MAD": {"starts": 51, "forms": 2, "paths": 10}, "r²SCAN": {"forms": 2, "paths": 2, "further_tops_looked_at": 6}}, "forms": [{"form": "A", "F": {"neighbours_A": {"Si": [1.75, 1.75]}, "next_atom_beyond_those_A": 3.09, "Voronoi_volume_A3": 20.2, "moment_muB": 0.0}, "levels": {"r²SCAN": {"highest_filled": {"eV": 0.97, "share_near_the_defect": 0.04}, "lowest_empty": {"eV": 0.97, "share_near_the_defect": 0.03}, "cell_moment_muB": 0.33}, "HSE06": {"highest_filled": {"eV": 1.26, "share_near_the_defect": 0.16}, "lowest_empty": {"eV": 1.33, "share_near_the_defect": 0.04}, "cell_moment_muB": 0.5}}, "over_the_lowest_form_eV": {"r²SCAN": 0.0}}, {"form": "B", "F": {"neighbours_A": {"Si": [1.92]}, "next_atom_beyond_those_A": 2.47, "Voronoi_volume_A3": 14.6, "Bader_charge_e": -0.9, "moment_muB": 0.0}, "levels": {"r²SCAN": {"highest_filled": {"eV": -0.11, "share_near_the_defect": 0.09}, "lowest_empty": {"eV": 0.99, "share_near_the_defect": 0.03}}}, "over_the_lowest_form_eV": {"r²SCAN": 0.34}}], "main_hops": [{"hop": 1, "between_forms": ["B", "B"], "atoms_that_move_A": [["F", 0.39]], "F_at_the_top": {"neighbours_A": {"Si": [2.11, 2.4, 2.41, 2.41, 2.71, 2.71, 2.71, 2.82, 2.82, 2.82]}, "next_atom_beyond_those_A": 4.47, "Voronoi_volume_A3": 14.7, "Bader_charge_e": -0.87, "moment_muB": 0.0}, "levels": {"r²SCAN": {"highest_filled": {"eV": -0.12, "share_near_the_defect": 0.07}, "lowest_empty": {"eV": 0.99, "share_near_the_defect": 0.03}}}, "top_over_its_two_ends_eV": {"r²SCAN": [0.0, 0.0]}, "top_over_the_lowest_form_eV": {"r²SCAN": 0.34}}, {"hop": 2, "between_forms": ["A", "B"], "atoms_that_move_A": [["F", 2.03]], "F_at_the_top": {"neighbours_A": {"Si": [1.74]}, "next_atom_beyond_those_A": 2.28, "Voronoi_volume_A3": 15.8, "Bader_charge_e": -0.95, "moment_muB": 0.09}, "levels": {"r²SCAN": {"highest_filled": {"eV": -0.01, "share_near_the_defect": 0.43}, "lowest_empty": {"eV": 0.67, "share_near_the_defect": 0.58}, "cell_moment_muB": 1.0}, "HSE06": {"highest_filled": {"eV": 0.04, "share_near_the_defect": 0.47}, "lowest_empty": {"eV": 1.01, "share_near_the_defect": 0.6}, "cell_moment_muB": 1.0}}, "top_over_its_two_ends_eV": {"r²SCAN": [0.77, 0.43]}, "top_over_the_lowest_form_eV": {"r²SCAN": 0.77}}], "lowest_route_in_any_direction": {"hops_in_a_repeat": 3, "repeat_A": 3.85, "highest_hop": 2, "migration_barrier_eV": {"r²SCAN": 0.77, "HSE06": 0.77, "DD-PBE0": 0.72, "PBEsol": 0.81}}}], "at_the_boundary": [{"defect": "F as an interstitial", "searched": {"PET-MAD": {"starts": 130, "forms": 48, "paths": 746}, "r²SCAN": {"forms": 8, "paths": 8, "further_tops_looked_at": 40}}, "forms": [{"form": "A", "F": {"height_A": 0.48, "neighbours_A": {"Si": [1.65]}, "next_atom_beyond_those_A": 2.43, "Voronoi_volume_A3": 21.6, "moment_muB": 0.03}, "host_atoms_well_off_their_sites": 1, "levels": {"r²SCAN": {"highest_filled": {"eV": 0.14, "share_near_the_defect": 0.47}, "lowest_empty": {"eV": 0.87, "share_near_the_defect": 0.37}, "cell_moment_muB": 1.0}, "HSE06": {"highest_filled": {"eV": 0.24, "share_near_the_defect": 0.49}, "lowest_empty": {"eV": 1.21, "share_near_the_defect": 0.38}, "cell_moment_muB": 1.0}}, "over_the_lowest_form_eV": {"r²SCAN": 0.0}}, {"form": "B", "F": {"height_A": 0.1, "neighbours_A": {"Si": [1.7]}, "next_atom_beyond_those_A": 2.58, "Voronoi_volume_A3": 17.0, "Bader_charge_e": -0.92, "moment_muB": 0.03}, "levels": {"r²SCAN": {"highest_filled": {"eV": -0.33, "share_near_the_defect": 0.18}, "lowest_empty": {"eV": 0.13, "share_near_the_defect": 0.31}, "cell_moment_muB": 1.0}}, "over_the_lowest_form_eV": {"r²SCAN": 0.2}}, {"form": "C", "F": {"height_A": 1.55, "neighbours_A": {"Si": [1.72]}, "next_atom_beyond_those_A": 2.6, "Voronoi_volume_A3": 17.4, "Bader_charge_e": -0.92, "moment_muB": 0.0}, "levels": {"r²SCAN": {"highest_filled": {"eV": -0.29, "share_near_the_defect": 0.26}, "lowest_empty": {"eV": 1.09, "share_near_the_defect": 0.03}}}, "over_the_lowest_form_eV": {"r²SCAN": 0.3}}, {"form": "D", "F": {"height_A": 1.16, "neighbours_A": {"Si": [1.71]}, "next_atom_beyond_those_A": 2.53, "Voronoi_volume_A3": 17.3, "Bader_charge_e": -0.92, "moment_muB": 0.03}, "levels": {"r²SCAN": {"highest_filled": {"eV": -0.36, "share_near_the_defect": 0.13}, "lowest_empty": {"eV": 0.13, "share_near_the_defect": 0.28}, "cell_moment_muB": 1.0}}, "over_the_lowest_form_eV": {"r²SCAN": 0.34}}, {"form": "E", "F": {"height_A": 0.97, "neighbours_A": {"Si": [1.79, 1.81]}, "next_atom_beyond_those_A": 3.05, "Voronoi_volume_A3": 20.9, "moment_muB": 0.01}, "levels": {"r²SCAN": {"highest_filled": {"eV": 0.94, "share_near_the_defect": 0.21}, "lowest_empty": {"eV": 1.1, "share_near_the_defect": 0.11}, "cell_moment_muB": 0.33}}, "over_the_lowest_form_eV": {"r²SCAN": 0.41}}, {"form": "F", "F": {"height_A": 0.07, "neighbours_A": {"Si": [1.69]}, "next_atom_beyond_those_A": 2.42, "Voronoi_volume_A3": 16.6, "moment_muB": 0.02}, "levels": {"r²SCAN": {"highest_filled": {"eV": -0.34, "share_near_the_defect": 0.16}, "lowest_empty": {"eV": 0.34, "share_near_the_defect": 0.27}, "cell_moment_muB": 1.0}}, "over_the_lowest_form_eV": {"r²SCAN": 0.46}}, {"form": "G", "F": {"height_A": 1.96, "neighbours_A": {"Si": [1.7]}, "next_atom_beyond_those_A": 2.67, "Voronoi_volume_A3": 17.1, "Bader_charge_e": -0.92, "moment_muB": 0.03}, "levels": {"r²SCAN": {"highest_filled": {"eV": -0.4, "share_near_the_defect": 0.15}, "lowest_empty": {"eV": 0.07, "share_near_the_defect": 0.38}, "cell_moment_muB": 1.0}}, "over_the_lowest_form_eV": {"r²SCAN": 0.52}}], "main_hops": [{"hop": 1, "between_forms": ["D", "C"], "atoms_that_move_A": [["F", 0.49]], "F_at_the_top": {"height_A": 1.27, "neighbours_A": {"Si": [2.06, 2.14]}, "next_atom_beyond_those_A": 2.76, "Voronoi_volume_A3": 17.3, "Bader_charge_e": -0.87, "moment_muB": 0.0}, "levels": {"r²SCAN": {"highest_filled": {"eV": -0.31, "share_near_the_defect": 0.22}, "lowest_empty": {"eV": 1.1, "share_near_the_defect": 0.02}}}, "top_over_its_two_ends_eV": {"r²SCAN": [0.27, 0.31]}, "top_over_the_lowest_form_eV": {"r²SCAN": 0.61}}, {"hop": 2, "between_forms": ["A", "B"], "atoms_that_move_A": [["F", 1.89], ["Si", 1.01]], "F_at_the_top": {"height_A": 0.07, "neighbours_A": {"Si": [1.73]}, "next_atom_beyond_those_A": 2.49, "Voronoi_volume_A3": 17.4, "Bader_charge_e": -0.92, "moment_muB": 0.08}, "levels": {"r²SCAN": {"highest_filled": {"eV": -0.37, "share_near_the_defect": 0.25}, "lowest_empty": {"eV": 0.08, "share_near_the_defect": 0.63}, "cell_moment_muB": 1.0}}, "top_over_its_two_ends_eV": {"r²SCAN": [0.67, 0.47]}, "top_over_the_lowest_form_eV": {"r²SCAN": 0.67}}, {"hop": 3, "between_forms": ["B", "F"], "atoms_that_move_A": [["Si", 0.59]], "Si_at_the_top": {"height_A": 0.37, "neighbours_A": {"F": [1.98], "Si": [2.35, 2.36, 2.38, 2.56]}, "next_atom_beyond_those_A": 3.6, "Voronoi_volume_A3": 17.0, "Bader_charge_e": 0.52, "moment_muB": 0.0}, "levels": {"r²SCAN": {"highest_filled": {"eV": -0.29, "share_near_the_defect": 0.27}, "lowest_empty": {"eV": 1.1, "share_near_the_defect": 0.02}, "cell_moment_muB": 0.25}}, "top_over_its_two_ends_eV": {"r²SCAN": [0.5, 0.24]}, "top_over_the_lowest_form_eV": {"r²SCAN": 0.7}}, {"hop": 4, "between_forms": ["A", "G"], "atoms_that_move_A": [["F", 3.2], ["Si", 1.18]], "F_at_the_top": {"height_A": 0.76, "neighbours_A": {"Si": [1.72]}, "next_atom_beyond_those_A": 2.56, "Voronoi_volume_A3": 17.8, "Bader_charge_e": -0.93, "moment_muB": 0.07}, "levels": {"r²SCAN": {"highest_filled": {"eV": -0.34, "share_near_the_defect": 0.38}, "lowest_empty": {"eV": 0.22, "share_near_the_defect": 0.66}, "cell_moment_muB": 1.0}, "HSE06": {"highest_filled": {"eV": -0.31, "share_near_the_defect": 0.42}, "lowest_empty": {"eV": 0.54, "share_near_the_defect": 0.67}, "cell_moment_muB": 1.0}}, "top_over_its_two_ends_eV": {"r²SCAN": [0.73, 0.21]}, "top_over_the_lowest_form_eV": {"r²SCAN": 0.73}}, {"hop": 5, "between_forms": ["D", "B"], "atoms_that_move_A": [["F", 2.92]], "F_at_the_top": {"height_A": 1.16, "neighbours_A": {"Si": [2.01, 2.08]}, "next_atom_beyond_those_A": 2.48, "Voronoi_volume_A3": 17.7, "Bader_charge_e": -0.88, "moment_muB": 0.07}, "levels": {"r²SCAN": {"highest_filled": {"eV": -0.27, "share_near_the_defect": 0.38}, "lowest_empty": {"eV": -0.05, "share_near_the_defect": 0.49}, "cell_moment_muB": 1.0}, "HSE06": {"highest_filled": {"eV": -0.28, "share_near_the_defect": 0.36}, "lowest_empty": {"eV": 0.17, "share_near_the_defect": 0.53}, "cell_moment_muB": 1.0}}, "top_over_its_two_ends_eV": {"r²SCAN": [0.41, 0.56]}, "top_over_the_lowest_form_eV": {"r²SCAN": 0.76}}, {"hop": 6, "between_forms": ["F", "E"], "atoms_that_move_A": [["F", 2.32], ["Si", 0.82]], "F_at_the_top": {"height_A": 0.9, "neighbours_A": {"Si": [1.74]}, "next_atom_beyond_those_A": 2.47, "Voronoi_volume_A3": 17.3, "moment_muB": 0.05}, "levels": {"r²SCAN": {"highest_filled": {"eV": -0.22, "share_near_the_defect": 0.49}, "lowest_empty": {"eV": 0.09, "share_near_the_defect": 0.61}, "cell_moment_muB": 1.0}, "HSE06": {"highest_filled": {"eV": -0.2, "share_near_the_defect": 0.5}, "lowest_empty": {"eV": 0.38, "share_near_the_defect": 0.65}, "cell_moment_muB": 1.0}}, "top_over_its_two_ends_eV": {"r²SCAN": [0.33, 0.38]}, "top_over_the_lowest_form_eV": {"r²SCAN": 0.78}}], "lowest_route_along_[001]": {"hops_in_a_repeat": 5, "repeat_A": {"[001]": 5.44, "[1-30]": 0.0}, "highest_hop": 6, "migration_barrier_eV": {"r²SCAN": 0.78, "HSE06": 0.88, "DD-PBE0": 0.76, "PBEsol": 0.59}}, "lowest_route_along_[1-30]": {"hops_in_a_repeat": 12, "repeat_A": {"[001]": 0.0, "[1-30]": 8.61}, "highest_hop": 5, "migration_barrier_eV": {"r²SCAN": 0.76, "HSE06": 0.88, "DD-PBE0": 0.73, "PBEsol": 0.63}}}], "result": {"in the perfect crystal": {"migration_barrier_eV": {"r²SCAN": 0.77, "HSE06": 0.77, "DD-PBE0": 0.72, "PBEsol": 0.81}}, "along [001]": {"migration_barrier_eV": {"r²SCAN": 0.78, "HSE06": 0.88, "DD-PBE0": 0.76, "PBEsol": 0.59}}, "along [1-30]": {"migration_barrier_eV": {"r²SCAN": 0.76, "HSE06": 0.88, "DD-PBE0": 0.73, "PBEsol": 0.63}}, "segregation_energy_eV_negative_if_bound": {"r²SCAN": -0.77, "HSE06": -0.83, "DD-PBE0": -0.77, "PBEsol": -0.52}, "easiest_top_over_the_lowest_state_in_the_perfect_crystal_eV": {"r²SCAN": -0.02, "HSE06": 0.05, "DD-PBE0": -0.03, "PBEsol": 0.07}, "easiest_direction_less_the_perfect_crystal_eV": {"r²SCAN": -0.01, "HSE06": 0.11, "DD-PBE0": 0.01, "PBEsol": -0.22}, "agreement": "The methods disagree on the sign. In PBEsol the migration barrier is lower along the boundary. In HSE06 the migration barrier is higher along the boundary. In r²SCAN and DD-PBE0 the difference is within 0.05 eV of zero. They span 0.33 eV, or 150% of the largest.", "with_the_segregation_energy_counted": {"about": "That difference plus the segregation energy is the change in the activation energy of the flux that this defect carries, while it's dilute and in equilibrium with the perfect crystal. A strongly bound one soon fills its sites, and then gains less. Another defect may carry more.", "easiest_direction_less_the_perfect_crystal_eV": {"r²SCAN": -0.79, "HSE06": -0.72, "DD-PBE0": -0.75, "PBEsol": -0.74}, "agreement": "The methods agree on the sign. In r²SCAN, HSE06, DD-PBE0 and PBEsol that flux has a lower activation energy along the boundary. They span 0.07 eV, or 9% of the largest."}, "log10_rates": {"about": "The common logarithm of (kT/h) exp(−E/kT), per second, with that migration barrier as E. The prefactor is assumed, and entropies and correlation are left out, so it may be off by a few powers of ten. It's for a defect that is already there.", "at_400_C": {"easiest direction": {"r²SCAN": 7.5, "HSE06": 6.6, "DD-PBE0": 7.7, "PBEsol": 8.7, "spread": 2.1}, "perfect crystal": {"r²SCAN": 7.4, "HSE06": 7.4, "DD-PBE0": 7.8, "PBEsol": 7.1, "spread": 0.7}}, "at_1000_C": {"easiest direction": {"r²SCAN": 10.4, "HSE06": 9.9, "DD-PBE0": 10.5, "PBEsol": 11.1, "spread": 1.2}, "perfect crystal": {"r²SCAN": 10.4, "HSE06": 10.4, "DD-PBE0": 10.6, "PBEsol": 10.2, "spread": 0.4}}}}, "structures": {"of": "F as an interstitial, at the boundary, relaxed in r²SCAN", "cell_A": [[5.4442, 8.6081, 0.0], [-5.4442, 8.6081, 0.0], [0.0, 0.0, 31.271]], "boundary_at_z_A": 15.64, "symbols": "Si Si Si Si Si Si Si Si Si Si Si Si Si Si Si Si Si Si Si Si Si Si Si Si Si Si Si Si Si Si Si Si Si Si Si Si Si Si Si Si Si Si Si Si Si Si Si Si Si Si Si Si Si Si Si Si Si Si Si Si Si Si Si Si Si Si Si Si Si Si Si Si Si Si Si Si Si Si Si Si Si Si Si Si Si Si Si Si Si Si Si Si Si Si Si Si Si Si Si Si Si Si Si Si Si Si Si Si Si Si Si Si Si Si Si Si Si Si Si Si Si Si Si Si Si Si Si Si Si Si Si Si Si Si Si Si Si Si Si Si Si Si Si Si F", "lowest_form_A": [[4.72, 3.43, 0.38], [2.91, 1.88, 0.91], [3.71, 5.47, 0.99], [5.14, 7.25, 1.69], [1.07, 3.03, 1.89], [4.37, 7.33, 29.38], [0.31, 2.94, 29.58], [1.74, 1.17, 30.28], [2.53, 6.18, 30.36], [0.73, 7.73, 30.89], [4.72, 12.04, 0.38], [2.91, 10.48, 0.91], [3.71, 14.08, 0.99], [5.14, 15.86, 1.69], [1.07, 11.63, 1.89], [4.37, 15.94, 29.38], [0.31, 11.55, 29.58], [1.74, 9.77, 30.28], [2.53, 14.79, 30.36], [0.73, 16.34, 30.89], [3.82, 0.43, 2.56], [2.35, 4.78, 2.74], [1.03, 6.52, 3.5], [5.18, 2.08, 3.57], [2.44, 8.22, 4.31], [3.79, 3.85, 4.37], [5.13, 5.6, 5.22], [1.09, 1.28, 5.29], [3.77, 7.33, 6.06], [2.44, 3.02, 6.11], [1.06, 4.76, 6.92], [5.15, 0.4, 6.96], [2.41, 6.47, 7.8], [3.81, 2.15, 7.81], [5.16, 3.88, 8.68], [1.04, 8.16, 8.69], [2.44, 1.28, 9.51], [3.78, 5.6, 9.52], [1.09, 3.02, 10.32], [5.17, 7.29, 10.39], [3.78, 0.47, 11.27], [2.42, 4.72, 11.25], [5.15, 2.2, 12.16], [1.01, 6.39, 12.11], [2.42, 8.11, 12.81], [3.78, 3.96, 13.03], [0.97, 1.31, 13.7], [5.14, 5.68, 13.95], [3.7, 7.44, 14.64], [2.56, 2.74, 14.64], [5.49, 0.07, 15.45], [0.65, 5.28, 16.04], [2.48, 6.8, 16.53], [1.58, 3.24, 16.68], [0.27, 1.37, 17.34], [4.35, 5.62, 17.51], [1.7, 8.18, 18.3], [3.09, 3.85, 18.35], [4.41, 2.08, 19.11], [0.28, 6.54, 19.24], [3.01, 0.39, 19.95], [1.67, 4.76, 20.01], [0.33, 3.01, 20.86], [4.39, 7.31, 20.97], [1.68, 1.29, 21.72], [3.02, 5.58, 21.76], [4.39, 3.85, 22.57], [0.29, 8.2, 22.62], [3.04, 2.15, 23.46], [1.64, 6.46, 23.46], [0.29, 4.71, 24.3], [4.39, 0.45, 24.35], [3.01, 7.33, 25.16], [1.68, 3.02, 25.2], [4.35, 5.58, 25.98], [0.32, 1.3, 26.06], [1.66, 8.15, 26.91], [3.01, 3.91, 26.95], [0.26, 6.39, 27.71], [4.42, 2.22, 27.76], [3.1, 0.47, 28.53], [1.62, 4.73, 28.72], [3.83, 9.04, 2.55], [2.35, 13.39, 2.74], [1.02, 15.13, 3.51], [5.19, 10.69, 3.57], [2.43, 16.83, 4.32], [3.79, 12.45, 4.36], [5.13, 14.21, 5.2], [1.1, 9.89, 5.28], [3.77, 15.92, 6.06], [2.44, 11.63, 6.1], [1.06, 13.35, 6.94], [5.15, 9.02, 6.97], [2.42, 15.06, 7.8], [3.79, 10.76, 7.81], [5.15, 12.51, 8.65], [1.08, 16.76, 8.68], [2.4, 9.9, 9.51], [3.76, 14.2, 9.56], [1.06, 11.62, 10.41], [5.12, 15.92, 10.42], [3.8, 9.03, 11.17], [2.42, 13.32, 11.32], [5.14, 10.8, 11.98], [1.05, 15.04, 12.15], [2.37, 16.81, 12.93], [3.81, 12.44, 13.04], [1.16, 9.8, 13.73], [5.11, 14.21, 13.91], [3.72, 15.98, 14.65], [2.91, 11.03, 14.72], [4.69, 9.48, 15.26], [0.71, 13.78, 16.03], [2.5, 15.36, 16.55], [1.75, 11.75, 16.62], [0.42, 9.93, 17.4], [4.34, 14.26, 17.56], [1.6, 16.81, 18.19], [3.1, 12.46, 18.38], [4.41, 10.7, 19.17], [0.25, 15.14, 19.2], [3.06, 8.99, 20.04], [1.65, 13.37, 20.0], [0.31, 11.61, 20.83], [4.35, 15.94, 20.94], [1.67, 9.9, 21.73], [3.0, 14.19, 21.75], [4.39, 12.47, 22.57], [0.32, 16.8, 22.64], [3.03, 10.77, 23.46], [1.66, 15.06, 23.47], [0.3, 13.32, 24.3], [4.39, 9.06, 24.34], [3.02, 15.93, 25.17], [1.68, 11.63, 25.21], [4.36, 14.19, 25.99], [0.32, 9.91, 26.06], [1.66, 16.76, 26.91], [3.01, 12.52, 26.96], [0.26, 15.0, 27.7], [4.42, 10.83, 27.76], [3.1, 9.08, 28.53], [1.62, 13.34, 28.72], [3.8, 1.78, 15.15]], "top_of_the_easiest_route_A": [[4.72, 3.43, 0.38], [2.91, 1.88, 0.91], [3.71, 5.47, 0.99], [5.14, 7.25, 1.69], [1.07, 3.03, 1.89], [4.37, 7.33, 29.38], [0.31, 2.94, 29.58], [1.74, 1.17, 30.28], [2.53, 6.18, 30.36], [0.73, 7.73, 30.89], [4.72, 12.04, 0.38], [2.91, 10.48, 0.91], [3.71, 14.08, 0.99], [5.14, 15.86, 1.69], [1.07, 11.63, 1.89], [4.37, 15.94, 29.38], [0.31, 11.55, 29.58], [1.74, 9.77, 30.28], [2.53, 14.79, 30.36], [0.73, 16.34, 30.89], [3.83, 0.43, 2.56], [2.35, 4.77, 2.74], [1.03, 6.52, 3.51], [5.19, 2.08, 3.57], [2.44, 8.21, 4.31], [3.79, 3.84, 4.36], [5.13, 5.59, 5.21], [1.1, 1.27, 5.28], [3.78, 7.31, 6.07], [2.45, 3.02, 6.1], [1.06, 4.74, 6.92], [5.16, 0.39, 6.96], [2.42, 6.44, 7.8], [3.82, 2.14, 7.8], [5.17, 3.87, 8.66], [1.07, 8.14, 8.69], [2.45, 1.27, 9.5], [3.78, 5.57, 9.54], [1.11, 3.01, 10.34], [5.13, 7.28, 10.4], [3.8, 0.45, 11.25], [2.46, 4.68, 11.29], [5.19, 2.2, 12.08], [1.06, 6.38, 12.1], [2.35, 8.14, 12.88], [3.84, 3.88, 13.07], [1.08, 1.26, 13.75], [5.14, 5.68, 13.93], [3.71, 7.45, 14.64], [2.91, 2.43, 14.71], [4.65, 0.84, 15.32], [0.73, 5.19, 16.02], [2.54, 6.75, 16.54], [1.73, 3.13, 16.62], [0.29, 1.36, 17.35], [4.38, 5.59, 17.51], [1.64, 8.23, 18.18], [3.1, 3.83, 18.37], [4.43, 2.09, 19.13], [0.28, 6.57, 19.21], [2.99, 0.41, 19.98], [1.67, 4.79, 20.0], [0.32, 3.03, 20.85], [4.3, 7.35, 20.96], [1.67, 1.32, 21.73], [2.98, 5.6, 21.77], [4.38, 3.88, 22.57], [0.28, 8.21, 22.62], [3.02, 2.17, 23.47], [1.61, 6.46, 23.47], [0.27, 4.72, 24.31], [4.38, 0.46, 24.35], [3.0, 7.34, 25.16], [1.67, 3.03, 25.21], [4.34, 5.59, 25.98], [0.31, 1.31, 26.06], [1.65, 8.16, 26.91], [3.01, 3.92, 26.96], [0.26, 6.39, 27.7], [4.42, 2.22, 27.76], [3.1, 0.47, 28.53], [1.61, 4.74, 28.72], [3.83, 9.03, 2.55], [2.35, 13.38, 2.74], [1.03, 15.13, 3.51], [5.19, 10.69, 3.57], [2.44, 16.82, 4.32], [3.79, 12.45, 4.36], [5.13, 14.2, 5.21], [1.1, 9.88, 5.28], [3.78, 15.92, 6.07], [2.45, 11.62, 6.11], [1.07, 13.35, 6.93], [5.16, 9.01, 6.97], [2.42, 15.05, 7.81], [3.82, 10.75, 7.81], [5.16, 12.49, 8.66], [1.07, 16.76, 8.69], [2.45, 9.87, 9.51], [3.78, 14.19, 9.55], [1.11, 11.6, 10.35], [5.14, 15.9, 10.41], [3.8, 9.04, 11.25], [2.45, 13.29, 11.3], [5.21, 10.79, 12.04], [1.02, 14.98, 12.1], [2.35, 16.73, 12.85], [3.85, 12.44, 13.04], [1.07, 9.86, 13.77], [5.19, 14.2, 13.9], [3.78, 15.98, 14.51], [2.92, 11.04, 14.71], [4.72, 9.48, 15.26], [0.76, 13.88, 16.01], [2.64, 15.56, 16.58], [1.78, 11.84, 16.6], [0.38, 10.06, 17.31], [4.4, 14.27, 17.53], [1.5, 16.77, 18.32], [3.11, 12.52, 18.37], [4.4, 10.75, 19.15], [0.18, 15.1, 19.27], [3.0, 9.04, 19.96], [1.64, 13.38, 20.02], [0.3, 11.62, 20.86], [4.34, 15.95, 20.93], [1.66, 9.91, 21.72], [3.0, 14.21, 21.75], [4.38, 12.48, 22.57], [0.28, 16.83, 22.62], [3.02, 10.77, 23.45], [1.63, 15.08, 23.46], [0.29, 13.33, 24.3], [4.38, 9.07, 24.35], [3.0, 15.95, 25.16], [1.67, 11.64, 25.2], [4.34, 14.2, 25.99], [0.31, 9.92, 26.06], [1.65, 16.77, 26.91], [3.0, 12.53, 26.96], [0.26, 15.0, 27.7], [4.41, 10.83, 27.76], [3.1, 9.08, 28.53], [1.61, 13.34, 28.72], [-2.11, 8.83, 16.8]]}, "notes_on_the_results": {"doubts": ["For F as an interstitial, in the perfect crystal: in r²SCAN, HSE06, DD-PBE0 and PBEsol, its lowest form has a filled level above the crystal's conduction edge, so the defect's own charge there may not be the cell's.", "For F as an interstitial, in the perfect crystal: in DD-PBE0, the program doubts its electronic state at its lowest form."]}, "run_times": ["search for forms and paths on the learned potential PET-MAD (145 atoms): 3,426 s on 16 vCPUs (Intel Xeon).", "r²SCAN relaxations of forms, paths and saddles in the DFT code, 13 runs (145 atoms): 17 to 326 s each on one H100.", "search for forms and paths on the learned potential PET-MAD, 15 runs (145 to 217 atoms): 4 to 1,718 s each on 8 vCPUs (AMD EPYC, Intel Xeon).", "force constants on the learned potential PET-MAD, from which DFT's optimiser starts, 4 runs (145 atoms): 38 to 102 s each on 8 vCPUs (AMD EPYC).", "r²SCAN single point, with a search for lower electronic states, in the DFT code, 13 runs (145 atoms): 26 to 62 s each on one H100.", "HSE06 stresses of the perfect crystal, for its lattice, in the DFT code (2 atoms): 7 s on 16 vCPUs (AMD EPYC).", "HSE06 single point, with a search for lower electronic states, in the DFT code, 6 runs (145 to 217 atoms): 41 to 77 s each on one H100.", "r²SCAN electronic permittivity of the perfect crystal (2 atoms): 3 s on 16 vCPUs (AMD EPYC).", "DD-PBE0 stresses of the perfect crystal, for its lattice, in the DFT code (2 atoms): 12 s on 16 vCPUs (AMD EPYC).", "DD-PBE0 single point, with a search for lower electronic states, in the DFT code, 6 runs (145 to 217 atoms): 43 to 79 s each on one H100.", "PBEsol stresses of the perfect crystal, for its lattice, in the DFT code (2 atoms): 3 s on 16 vCPUs (AMD EPYC).", "PBEsol single point, with a search for lower electronic states, in the DFT code, 5 runs (145 to 216 atoms): 14 to 43 s each on one H100.", "r²SCAN single point, with a search for lower electronic states, in the DFT code, 5 runs (144 to 217 atoms): 322 to 2,534 s each on 16 vCPUs (AMD EPYC 9755, Intel Xeon 6975P-C, Intel Xeon Platinum 8259CL).", "HSE06 single point, with a search for lower electronic states, in the DFT code, 2 runs (144 to 216 atoms): 33 to 42 s each on one H200.", "DD-PBE0 single point, with a search for lower electronic states, in the DFT code, 2 runs (144 to 216 atoms): 34 to 54 s each on one H200.", "PBEsol single point, with a search for lower electronic states, in the DFT code (144 atoms): 11 s on one H200.", "r²SCAN band edges of the perfect crystal (2 atoms): 3 s on 16 vCPUs (AMD EPYC).", "HSE06 band edges of the perfect crystal (2 atoms): 4 s on 16 vCPUs (AMD EPYC).", "DD-PBE0 band edges of the perfect crystal (2 atoms): 6 s on 16 vCPUs (AMD EPYC).", "PBEsol band edges of the perfect crystal (2 atoms): 3 s on 16 vCPUs (AMD EPYC).", "r²SCAN relaxations of forms, paths and saddles in the DFT code, 5 runs (217 atoms): 297 to 2,431 s each on 16 vCPUs (AMD EPYC 9755, Intel Xeon 6975P-C, Intel Xeon Platinum 8488C).", "r²SCAN relaxations of forms, paths and saddles in the DFT code, in which at least one calculation stopped for want of memory, 3 runs: 773 to 3,488 s each on 16 vCPUs (AMD EPYC 9755, Intel Xeon Platinum 8375C, Intel Xeon Platinum 8488C).", "r²SCAN relaxations of forms, paths and saddles in the DFT code, 3 runs (217 atoms): 402 to 1,936 s each on 32 vCPUs (AMD EPYC 9755).", "PBEsol single point, with a search for lower electronic states, in the DFT code, 2 runs (217 atoms): 451 to 655 s each on 16 vCPUs (AMD EPYC 9755, Intel Xeon 6975P-C).", "r²SCAN single point, with a search for lower electronic states, in the DFT code, in which at least one calculation stopped for want of memory: 536 s on 16 vCPUs (Intel Xeon 6975P-C).", "r²SCAN single point, with a search for lower electronic states, in the DFT code (216 atoms): 373 s on 32 vCPUs (Intel Xeon 6975P-C)."]}